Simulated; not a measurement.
{"formula": "Y3Ga3Al2O12", "space_group": "Ia-3d", "property": "refractive index and optical absorption", "method": {"name": "r²SCAN by independent particles, moved to HSE06's gap, without excitons, local fields, phonons or spin–orbit coupling", "program": "dft", "known_error": "In our tests on 54 crystals with direct gaps over 1.2 eV, it missed the refractive index measured below the gap by 3% on average, while Abbe numbers were about a quarter too high, and absorption near the edge was often only half the measured."}, "notes": ["The remaining notes are on the crystal's structure and ground state.", "The gap in r²SCAN is typically 20 to 30% too narrow, by our tests."], "structure": {"cell": {"a": 12.157}, "sites": [["Y", "24c", 0.125, 0, 0.25], ["Ga", "24d", 0.375, 0, 0.25], ["Al", "16a", 0, 0, 0], ["O", "96h", 0.0276, 0.0526, 0.6467]], "relaxed_in": "r²SCAN", "starting_structure": "a calculated one from the Open Quantum Materials Database"}, "values": {"refractive_index_at_long_wavelengths": 1.85, "electronic_permittivity": 3.42, "refractive_index_at_589_nm": 1.87, "abbe_number": 54, "onset_of_direct_absorption_at_1_per_μm_eV": 5.76, "onset_above_band_gap_eV": 0.01, "onset_of_direct_absorption_at_10_per_μm_eV": 6.9, "direct_absorption_at_589_nm_per_μm": 0, "efficiency_of_an_ideal_solar_cell_0.5_μm_thick_by_direct_absorption_percent": 0.0}, "ground_state": {"method": "r²SCAN", "program": "dft", "energy_above_hull_meV_per_atom": 0, "magnetic_order": "none"}, "notes_on_the_results": {"notes": ["Every transition is moved up by 1.10 eV, which makes the least direct gap 5.74 eV, as in HSE06. That is also its band gap.", "The transition across r²SCAN's least direct gap, at Γ, is allowed: its Kane energy 2|p|²/m is 6.05 eV, as a mean over polarisations. That is summed over the 3 transitions within about 0.03 eV of the lowest.", "Up to 13 eV, the mean ε₂, smoothed by 0.1 eV, has peaks of 4.3 at 9.2 eV, 4.6 at 10.2 eV and 5.6 at 10.9 eV.", "The onsets share the error of HSE06's gap. In our tests on crystals other than halides to which it gave 4 to 6 eV, HSE06 missed 14 measured band gaps by 0.4 eV on average, nearly always too narrow, and 28 edges of absorption by as much, either way."]}, "run_times": {"this_property": ["HSE06 single point with band energies (80 atoms, 2×2×2 k-mesh, bands at 1 k-point): 49 s on 32 vCPUs (Intel Xeon).", "r²SCAN single point with independent-particle optics (80 atoms, 3×3×3 k-mesh, 567 bands, k·p interpolation between the k-points): 2.6 min on 16 vCPUs (Intel Xeon).", "r²SCAN single point with independent-particle optics (80 atoms, 3×3×3 k-mesh, 1 k-point for the optics, 196 empty bands): 26 s on 16 vCPUs (AMD EPYC).", "Together these used 74 vCPU-minutes."]}}